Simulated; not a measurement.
{"formula": "FeNi3Al4", "space_group": "P4/mmm", "property": "magnetic moments under pressure", "method": {"name": "r²SCAN, from cells of slightly less and more volume with the shape and atoms relaxed, at 0 K", "program": "dft", "known_error": "In our tests of r²SCAN on three strongly magnetic metals, the net moment's fall with pressure was within 12% of the measured one in two of them, but three times too small in YFe₂, and in 29 crystals whose d ln m/d ln V was 1 or more, another meta-GGA found no magnetic order in half, and typically differed by a factor of two in the rest."}, "notes": ["The remaining notes are on the crystal's structure and ground state.", "r²SCAN puts the magnetic metals Cr, Fe and Co too low in energy beside many of their compounds, so one that has been made can seem unstable, most of all where that element is among its competing phases.", "r²SCAN can give a metal moments that are too large, or that the real one lacks, and can choose the wrong order."], "caution": "The crystal's structure or ground state is in some doubt; see the notes after the results.", "values": {"log_moment_slope_with_log_volume": 1.85, "hydrostatic_bulk_modulus_GPa": 155}, "structure": {"cell": {"a": 2.849, "c": 11.797}, "sites": [["Fe", "1a", 0, 0, 0], ["Ni", "1b", 0, 0, 0.5], ["Ni", "2g", 0, 0, 0.2559], ["Al", "2h", 0.5, 0.5, 0.1333], ["Al", "2h", 0.5, 0.5, 0.3782]], "relaxed_in": "r²SCAN", "starting_structure": "a calculated one from the Alexandria database"}, "ground_state": {"method": "r²SCAN", "program": "dft", "energy_above_hull_meV_per_atom": 26, "magnetic_order": "antiferromagnetic"}, "notes_on_the_results": {"notes": ["With 2% less and more volume (steps of 0.02 in ln V), and the shape and atoms relaxed, in the same magnetic order, the pressure changes by +3.21 and −2.98 GPa, which is a bulk modulus of 155 GPa. Each 1% of volume changes a by 0.27% and c by 0.46%.", "The integral of the spin density's size, which is 0.34 μB per atom, changes by −3.87% when squeezed and by +3.55% when stretched, so d ln m/d ln V is 1.85.", "The remaining notes are on the crystal's structure and ground state.", "In its magnetic order, a distortion strains the crystal by up to 1.7%, which is averaged out in the structure that is given."]}, "run_times": {"this_property": ["r²SCAN relaxation in a fixed cell, 8 runs (16 atoms, 432 k-points, spin-polarised): from 13 s (1 step) to 51 s (3 steps) on 16 vCPUs, summing to 4.3 min."]}}